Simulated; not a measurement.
{"material": "Cd on AlGaN₂(10-10)", "family": "contacts to nitride semiconductors", "design": {"semiconductor": "AlGaN2", "face": "(10-10)", "contact": "Cd"}, "name": "Cd on AlGaN₂(10-10)", "semiconductor": "AlGaN2", "semiconductor_face": "(10-10)", "contact": "Cd", "contact_structure": "hcp", "contact_space_group": "P6_3/mmc", "spin": "none, so any magnetic order is left out", "terminating_element": null, "segregated_element": null, "method": "Periodic cells of alternating semiconductor and contact, each with two interfaces and its own orientation of the contact, which takes the strain. The learned potential PET-MAD chose each cell's endings and arrangement. Our DFT code then relaxed all but the semiconductor's middle in r²SCAN (PAW, 480 eV). A barrier joins r²SCAN's Fermi level to the bulk's HSE06 band edges through the electrostatic potential in that middle, with spin–orbit coupling in the valence edge. It is the named face's, and the interface energy is the mean of that face's and the opposite one's. The interface energy is against the bulk semiconductor and the strained contact, whose strain energy is the learned potential's, at the chemical potentials given, which are in the middle of any range that is left free, and against the pure element for any added atoms. That with no reservoir has each cell at the potentials that favour it least, of those that the two crystals allow with the difference between the two mixed elements held as given. A relaxation has settled once its forces are under 0.12 eV/Å and the next step promises under 0.03 eV, or once they are under 0.35 eV/Å and two steps have gained under 0.03 eV.", "check_against_measurements": {"summary": "This method failed its comparison with measurements on such contacts. Against published electron barriers of 13 contacts on GaN and AlN, it was 1.16 eV off (root mean square), though studies of n-type and p-type layers differ by more than that among themselves. Within one study, the difference between two contacts was 1.00 eV off, which is worse than the 0.42 eV of predicting none. AlGaN₂, BN, most compounds and interface energies are unchecked. That comparison came before the search was made to favour stoichiometric faces, and a rerun of most of its cases was still worse than predicting none. The calculated gaps of GaN and AlN are 3.15 and 5.61 eV, against a measured 3.43 (Liu et al., MRS Proceedings) and 6.02 (Physical Review B 82, 075208, 2010). So these values are this method's, and aren't known to be a real contact's.", "properties": {}}, "notes": ["with one cell, the barrier is that of the arrangement found, and another search could give a different one", "this face is nonpolar, but the ordered crystal's two sides differ, so the barrier is one side's, and is rough, as the potential's slope in the semiconductor's middle is followed in a straight line to the face", "every interface is clean and at 0 K; the search lets the outer 3 to 4 Å of each crystal mix, which for a reactive metal can take up most or all of the contact, as that may be only 11 Å thick", "the search is short and can miss the lowest arrangement, and the barriers have no image lowering or band bending", "the k-mesh is shifted to leave out the zone's centre, so states at a band's very edge aren't sampled; a negative barrier means that the Fermi level lies in the band, and its size is rough", "VASP supplied the band edges' small steps from the k-mesh to the true extrema, and the spin–orbit shift", "the two mixed elements' chemical potentials differ as the energies of formation of AlN and GaN do, or as nearly as the contact allows", "in choosing the cells, any more or less N than a stoichiometric face has was priced at whichever end of the semiconductor's range of chemical potentials favours it least", "AlGaN₂ is an ordered crystal, which stands for the alloy with equal parts"], "electron_barrier_eV": 1.9, "hole_barrier_eV": 2.28, "hse06_band_gap_eV": 4.18, "interface_energy_J_per_m2": 1.53, "interface_energy_with_no_reservoir_J_per_m2": 1.53, "values_are": "means over the cells", "cells_without_a_result": 0, "barrier_standard_error_eV": 0.27, "barrier_standard_error_is": "from the 0.27 eV by which such a contact's cells usually scatter", "chemical_potentials_against_the_elements_eV": {"Al": -2.6, "Ga": -0.65, "N": -0.65, "Cd": 0.0}, "cells": [{"contact_face": "(0001)", "contact_strains_percent": [6.1, -0.8], "area_angstrom2": 32.1, "formula": "Al18Cd24Ga18N36", "electron_barrier_eV": 1.9, "hole_barrier_eV": 2.28, "interface_energy_J_per_m2": 1.53, "rough_electron_barrier_at_the_opposite_face_eV": 1.63, "k_mesh": [6, 6, 1], "largest_force_eV_per_angstrom": 0.078, "relaxation_settled": true, "thickest_mixed_layer_angstrom": 0.0, "contact_atoms": 24, "contact_atoms_over_3.6_angstrom_from_the_semiconductors": 16, "structure_from_the_learned_potential": {"lattice_angstrom": [[3.145, 5.098, 0.0], [-3.145, 5.098, 0.0], [1.548, 0.368, 41.247]], "species": ["Cd", "Cd", "Cd", "Cd", "Cd", "Cd", "Cd", "Cd", "N", "N", "Al", "Al", "Ga", "Ga", "N", "N", "N", "N", "Al", "Al", "N", "N", "Ga", "Ga", "Al", "N", "Al", "N", "Ga", "N", "Ga", "N", "Al", "N", "Al", "N", "Ga", "N", "Ga", "N", "Al", "N", "Al", "N", "Ga", "N", "Ga", "N", "Al", "N", "Al", "N", "Ga", "N", "Ga", "N", "Al", "N", "Al", "N", "Ga", "N", "Ga", "N", "Al", "Al", "N", "N", "N", "N", "Ga", "Ga", "Al", "Al", "N", "N", "N", "N", "Ga", "Ga", "Cd", "Cd", "Cd", "Cd", "Cd", "Cd", "Cd", "Cd", "Cd", "Cd", "Cd", "Cd", "Cd", "Cd", "Cd", "Cd"], "cartesian_positions_angstrom": [[0.009, 0.854, -16.677], [0.002, 5.953, -16.675], [1.576, 3.374, -16.268], [-1.568, 3.364, -16.253], [1.578, 5.33, -14.016], [-1.569, 5.333, -14.016], [0.005, 7.781, -13.532], [0.006, 2.686, -13.532], [0.0, 8.308, -11.328], [-0.0, 3.211, -11.328], [-0.001, 5.047, -11.239], [-0.001, 10.144, -11.239], [-1.573, 7.652, -10.465], [1.573, 7.652, -10.465], [-1.574, 5.694, -10.438], [1.572, 5.694, -10.438], [-1.573, 3.207, -8.638], [1.572, 3.207, -8.638], [-1.572, 5.093, -8.589], [1.573, 5.093, -8.589], [-0.0, 5.679, -7.721], [-0.0, 0.582, -7.721], [-0.0, 7.647, -7.718], [-0.0, 2.549, -7.719], [0.001, 5.105, -5.89], [-0.0, 3.211, -5.909], [0.001, 0.007, -5.89], [-0.0, 8.309, -5.909], [-1.573, 2.55, -4.994], [1.573, 5.681, -4.994], [1.573, 2.55, -4.994], [-1.573, 5.681, -4.994], [1.573, 5.109, -3.178], [1.573, 3.217, -3.178], [-1.573, 5.109, -3.178], [-1.573, 3.217, -3.178], [0.0, 2.55, -2.27], [0.0, 0.584, -2.27], [0.0, 7.647, -2.27], [0.0, 5.681, -2.27], [0.0, 0.012, -0.454], [0.0, 8.314, -0.454], [0.0, 5.109, -0.454], [0.0, 3.217, -0.454], [1.573, 2.55, 0.454], [-1.573, 5.681, 0.454], [-1.573, 2.55, 0.454], [1.573, 5.681, 0.454], [-1.573, 5.109, 2.27], [-1.573, 3.217, 2.27], [1.573, 5.109, 2.27], [1.573, 3.217, 2.27], [0.0, 7.647, 3.178], [0.0, 5.681, 3.178], [0.0, 2.55, 3.178], [0.0, 0.584, 3.178], [0.0, 5.109, 4.994], [0.0, 3.217, 4.994], [0.0, 0.012, 4.994], [0.0, 8.314, 4.994], [-1.572, 2.551, 5.896], [1.572, 5.686, 5.9], [1.573, 2.551, 5.896], [-1.573, 5.686, 5.9], [1.573, 5.114, 7.703], [-1.572, 5.114, 7.703], [1.573, 3.218, 7.732], [-1.572, 3.218, 7.732], [-0.0, 0.587, 8.604], [-0.0, 5.685, 8.604], [0.001, 2.544, 8.616], [0.001, 7.642, 8.616], [0.001, 10.221, 10.417], [0.0, 5.123, 10.417], [0.002, 3.232, 10.479], [0.002, 8.33, 10.479], [1.572, 5.719, 11.235], [-1.574, 5.719, 11.235], [-1.571, 7.616, 11.323], [1.575, 7.616, 11.323], [1.57, 5.142, 13.412], [-1.574, 5.143, 13.413], [-0.017, 2.696, 14.089], [-0.016, 7.793, 14.09], [-0.013, 0.344, 16.106], [-0.012, 5.442, 16.115], [1.554, 2.922, 16.787], [-1.592, 2.924, 16.787], [-1.592, 6.315, 19.263], [-0.02, 3.808, 19.318], [-0.021, 8.905, 19.32], [1.555, 6.316, 19.263], [1.557, 2.881, 22.04], [-0.014, 5.399, 21.99], [-0.014, 0.301, 21.992], [-1.587, 2.881, 22.041]]}, "structure_relaxed_in_r2scan": {"lattice_angstrom": [[3.145, 5.098, 0.0], [-3.145, 5.098, 0.0], [1.553, 0.487, 41.125]], "species": ["Cd", "Cd", "Cd", "Cd", "Cd", "Cd", "Cd", "Cd", "N", "N", "Al", "Al", "Ga", "Ga", "N", "N", "N", "N", "Al", "Al", "N", "N", "Ga", "Ga", "Al", "N", "Al", "N", "Ga", "N", "Ga", "N", "Al", "N", "Al", "N", "Ga", "N", "Ga", "N", "Al", "N", "Al", "N", "Ga", "N", "Ga", "N", "Al", "N", "Al", "N", "Ga", "N", "Ga", "N", "Al", "N", "Al", "N", "Ga", "N", "Ga", "N", "Al", "Al", "N", "N", "N", "N", "Ga", "Ga", "Al", "Al", "N", "N", "N", "N", "Ga", "Ga", "Cd", "Cd", "Cd", "Cd", "Cd", "Cd", "Cd", "Cd", "Cd", "Cd", "Cd", "Cd", "Cd", "Cd", "Cd", "Cd"], "cartesian_positions_angstrom": [[0.003, 0.821, -16.66], [0.003, 5.919, -16.66], [1.576, 3.348, -16.23], [-1.57, 3.348, -16.23], [1.575, 5.391, -14.0], [-1.571, 5.391, -14.0], [0.001, 7.874, -13.564], [0.002, 2.776, -13.564], [0.0, 8.325, -11.315], [0.0, 3.227, -11.315], [0.0, 5.06, -11.266], [0.0, 10.158, -11.266], [-1.572, 7.663, -10.474], [1.573, 7.663, -10.474], [-1.572, 5.698, -10.437], [1.573, 5.698, -10.437], [-1.572, 3.21, -8.622], [1.573, 3.21, -8.622], [-1.572, 5.1, -8.606], [1.573, 5.1, -8.606], [0.0, 5.683, -7.715], [0.0, 0.585, -7.715], [0.0, 7.649, -7.723], [0.0, 2.552, -7.723], [0.0, 5.105, -5.898], [0.0, 3.211, -5.9], [0.0, 0.008, -5.898], [0.0, 8.309, -5.9], [-1.573, 2.55, -4.994], [1.573, 5.681, -4.994], [1.573, 2.55, -4.994], [-1.573, 5.681, -4.994], [1.573, 5.109, -3.178], [1.573, 3.217, -3.178], [-1.573, 5.109, -3.178], [-1.573, 3.217, -3.178], [0.0, 2.55, -2.27], [0.0, 0.584, -2.27], [0.0, 7.647, -2.27], [0.0, 5.681, -2.27], [0.0, 0.012, -0.454], [0.0, 8.314, -0.454], [0.0, 5.109, -0.454], [0.0, 3.217, -0.454], [1.573, 2.55, 0.454], [-1.573, 5.681, 0.454], [-1.573, 2.55, 0.454], [1.573, 5.681, 0.454], [-1.573, 5.109, 2.27], [-1.573, 3.217, 2.27], [1.573, 5.109, 2.27], [1.573, 3.217, 2.27], [0.0, 7.647, 3.178], [0.0, 5.681, 3.178], [0.0, 2.55, 3.178], [0.0, 0.584, 3.178], [0.0, 5.109, 4.994], [0.0, 3.217, 4.994], [0.0, 0.012, 4.994], [0.0, 8.314, 4.994], [-1.573, 2.548, 5.907], [1.573, 5.684, 5.89], [1.573, 2.548, 5.907], [-1.573, 5.684, 5.89], [1.572, 5.107, 7.708], [-1.573, 5.107, 7.708], [1.572, 3.21, 7.73], [-1.573, 3.21, 7.73], [-0.001, 0.582, 8.59], [-0.001, 5.68, 8.59], [-0.0, 2.536, 8.636], [-0.0, 7.634, 8.636], [-0.001, 10.211, 10.42], [-0.001, 5.113, 10.42], [-0.0, 3.222, 10.477], [-0.0, 8.319, 10.477], [1.571, 5.706, 11.217], [-1.574, 5.706, 11.217], [-1.573, 7.605, 11.356], [1.572, 7.605, 11.356], [1.567, 5.141, 13.421], [-1.578, 5.141, 13.421], [-0.01, 2.673, 14.036], [-0.01, 7.771, 14.036], [-0.009, 0.359, 16.094], [-0.009, 5.456, 16.095], [1.561, 2.948, 16.73], [-1.584, 2.948, 16.73], [-1.588, 6.336, 19.175], [-0.015, 3.814, 19.307], [-0.015, 8.912, 19.308], [1.557, 6.336, 19.175], [1.556, 2.998, 21.986], [-0.016, 5.533, 21.875], [-0.016, 0.436, 21.876], [-1.589, 2.998, 21.986]]}}], "run_times": ["structure search with the learned potential PET-MAD (96 atoms): 343 s on 16 vCPUs (Intel Xeon).", "r²SCAN relaxation in our DFT code (96 atoms): 222 s on 16 vCPUs (AMD EPYC).", "r²SCAN single point in our DFT code (96 atoms): 287 s on 16 vCPUs (AMD EPYC)."]}